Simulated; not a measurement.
{"material": "amorphous Zr₀.₉Si₀.₁O₂ on monolayer MoS₂", "family": "amorphous insulators on monolayer channels", "design": {"channel": "MoS2", "host": "Zr", "guest": "Si", "share": 0.1, "nitrogen": 0}, "what": "one periodic stack of amorphous Zr₀.₉Si₀.₁O₂ and monolayer MoS₂, with two interfaces", "formula": "Mo12Zr33H8O78S24Si4", "method": "A stack is periodic, with one perfect trigonal prismatic sheet of 12 formula units between the two faces of a film of the insulator. The film was melted and quenched alone by the learned potential PET-MAD, with every mass set to 25 u, and four hydrogens on each face, which extra anions balance (two H₂O in an oxide). Restraints kept it within 21 Å, the anions apart, and each hydrogen on an anion near its face. That potential, with D3's dispersion, laid the sheet on the film and set the stack's height. Then r²SCAN+rVV10 relaxed its atoms for up to about eight steps at Γ, and r²SCAN at one other k-point lined up the sheet and the film's middle by the potentials at their atoms. The insulator's edges are medians over 6 cells of the glass alone, which PET-MAD quenched and r²SCAN relaxed. They are from PBE0 with 1/ε∞ of exact exchange, in one snapshot of PET-MAD's zero-point and 300 K vibrations. The sheet is cut from the 2H crystal, as r²SCAN+rVV10 relaxes that. Its edges are the free sheet's in HSE06, each moved as spin–orbit coupling moves r²SCAN's. The code is our DFT code, but for the crystal, the spin–orbit shifts and the glass's ε∞, which are VASP's.", "check_against_measurements": {"summary": "This method failed its check, against 20 barriers for holes by photoemission on MoS₂ and WS₂ of one or more layers. A change of insulator was 1.31 eV off (root mean square), where 0.5 was allowed and predicting no change gives 1.28. The values were 1.0 eV off, and the worst, one each of TiO₂ and ZnO, 2.5 eV. Three changes of channel on silica were 0.95 eV off, against 0.57. Six conduction edges by internal photoemission were from 0.4 eV too low to 1.4 eV too high. These figures are from before hydrogen was tethered to the anions in the melt. The channel's gap, which the barrier for electrons subtracts, is unchecked, as are the density, the permittivity and the bonds.", "properties": {}}, "caveats": ["The barriers rest on the dipoles of the film's faces, which the potential and the assumed amount of hydrogen set, and the standard errors leave that out. The potential feels no long-range field, and nothing keeps a film unpolarised. So a stack's barriers are for the film's middle, between faces whose own can differ by 2 eV. An insulator that is grown on a sheet may meet it quite differently, and its screening of the sheet's gap isn't included.", "A stack has a gap if r²SCAN gives it over 0.3 eV at its one k-point. The others are averaged in, and the mean is unsound if they are the majority.", "By our own rule, a cell is partly crystallised if its cations' strongest Bragg peak is over half a perfect crystal's. Glassy ones have 0.15 to 0.4 of it, and some lie between.", "The hybrid's gaps of these glasses can miss those of real films by about 2 eV either way. Silica's is 9.9 eV against a measured 8.9 (Afanas'ev and Stesmans, 2000).", "The quick quench leaves defects in some films, such as molecules of water, or silicon with under four anions."], "against_photoemission": "This very pair wasn't compared. In the check's ZrO₂ on monolayer MoS₂, the barrier for holes is 1.51 eV below one group's measured value. In the check's ZrO₂ on multilayer MoS₂, the barrier for holes is 0.23 eV above one group's measured value. Those two groups' measurements conflict by about 1.7 eV, once the calculated change with thickness is allowed for. This design may miss by another amount.", "this_stack": {"electron_barrier_ev": 1.703, "hole_barrier_ev": 1.906, "r2scan_gap_at_one_k_point_ev": 2.14}, "mean_of_all_stacks": {"electron_barrier_ev": 1.782, "hole_barrier_ev": 1.828, "percent_with_a_gap": 100.0}, "partly_crystallised": false, "strongest_bragg_peak_of_the_cations": 0.249, "closest_pair_across_without_hydrogen": {"atoms": "S–O", "angstrom": 3.06}, "hydrogens_on_no_anion": 0, "oxygens_with_two_or_more_hydrogens": 1, "silicons_with_under_four_anions": 0, "quench_ps": 14.4, "structure_from_learned_potential": {"lattice_angstrom": [[11.0, 0.0, 0.0], [-5.5, 9.526, 0.0], [0.0, 0.0, 25.086]], "sites_fractional": [["Mo", 0.1625, 0.6618, 0.0543], ["S", 0.8302, 0.3292, 0.992], ["S", 0.8304, 0.3293, 0.116], ["Mo", 0.3309, 0.9948, 0.0549], ["S", 0.9963, 0.6621, 0.9922], ["S", 0.996, 0.6614, 0.1164], ["Mo", 0.1638, 0.1635, 0.0549], ["S", 0.829, 0.8278, 0.9924], ["S", 0.8282, 0.8279, 0.1152], ["Mo", 0.3301, 0.4959, 0.054], ["S", 0.9974, 0.1628, 0.9923], ["S", 0.9957, 0.1629, 0.1162], ["Mo", 0.4959, 0.8278, 0.0541], ["S", 0.1633, 0.4962, 0.9921], ["S", 0.1633, 0.4959, 0.1161], ["Mo", 0.4969, 0.3289, 0.0545], ["S", 0.1648, 0.9965, 0.994], ["S", 0.1631, 0.9954, 0.1166], ["Mo", 0.6612, 0.6603, 0.0539], ["S", 0.3303, 0.329, 0.9926], ["S", 0.3309, 0.3306, 0.1165], ["Mo", 0.8294, 0.9957, 0.0538], ["S", 0.4959, 0.6616, 0.9917], ["S", 0.4961, 0.6613, 0.1159], ["Mo", 0.6639, 0.1624, 0.054], ["S", 0.3285, 0.8278, 0.9924], ["S", 0.3293, 0.8277, 0.1165], ["Mo", 0.8297, 0.4952, 0.0541], ["S", 0.4967, 0.162, 0.9927], ["S", 0.4979, 0.1625, 0.1164], ["Mo", 0.996, 0.8275, 0.0545], ["S", 0.6628, 0.4946, 0.9921], ["S", 0.6633, 0.4956, 0.1161], ["Mo", 0.9967, 0.3295, 0.054], ["S", 0.6628, 0.9952, 0.9918], ["S", 0.6634, 0.9959, 0.1158], ["O", 0.3038, 0.5797, 0.7565], ["Si", 0.2684, 0.1837, 0.6161], ["O", 0.2275, 0.3241, 0.459], ["O", 0.2952, 0.8985, 0.3779], ["O", 0.037, 0.8823, 0.3844], ["O", 0.8425, 0.8141, 0.7895], ["Zr", 0.2906, 0.8655, 0.6067], ["Zr", 0.9407, 0.4754, 0.7985], ["O", 0.3993, 0.9552, 0.5357], ["O", 0.9761, 0.8291, 0.4915], ["Zr", 0.9568, 0.8842, 0.6297], ["O", 0.0146, 0.1632, 0.7599], ["Zr", 0.7473, 0.6691, 0.7266], ["O", 0.2208, 0.6754, 0.6576], ["O", 0.4934, 0.8179, 0.2167], ["O", 0.7748, 0.8105, 0.3575], ["Zr", 0.4434, 0.1619, 0.5219], ["Zr", 0.1453, 0.3625, 0.73], ["Zr", 0.6096, 0.1072, 0.6702], ["Zr", 0.4091, 0.7042, 0.6902], ["O", 0.1941, 0.9216, 0.7875], ["O", 0.0185, 0.2777, 0.6598], ["Zr", 0.8328, 0.9973, 0.7579], ["O", 0.2893, 0.4825, 0.6681], ["O", 0.2608, 0.6827, 0.5629], ["O", 0.9941, 0.626, 0.8508], ["O", 0.7145, 0.1524, 0.5997], ["Si", 0.453, 0.0041, 0.4021], ["O", 0.2309, 0.0877, 0.5078], ["O", 0.4984, 0.9176, 0.4428], ["Zr", 0.9509, 0.9194, 0.3034], ["O", 0.5885, 0.4987, 0.6717], ["O", 0.0119, 0.3504, 0.4066], ["Si", 0.4209, 0.7414, 0.2735], ["O", 0.4986, 0.6756, 0.6203], ["O", 0.0709, 0.7833, 0.5952], ["O", 0.2374, 0.2907, 0.3438], ["O", 0.6233, 0.4908, 0.3029], ["O", 0.3042, 0.3115, 0.5732], ["O", 0.427, 0.1034, 0.727], ["Zr", 0.0756, 0.2187, 0.3897], ["O", 0.9141, 0.4751, 0.6152], ["O", 0.7481, 0.3864, 0.3797], ["O", 0.3857, 0.8573, 0.754], ["Zr", 0.7177, 0.4045, 0.4529], ["O", 0.3848, 0.5784, 0.2735], ["Zr", 0.0084, 0.8018, 0.8217], ["O", 0.6516, 0.3086, 0.6847], ["O", 0.5756, 0.3137, 0.5723], ["O", 0.3043, 0.2419, 0.6754], ["Si", 0.2983, 0.942, 0.7388], ["O", 0.9222, 0.6341, 0.7513], ["Zr", 0.9271, 0.2897, 0.5982], ["O", 0.2802, 0.7542, 0.2797], ["O", 0.3426, 0.089, 0.6034], ["O", 0.0259, 0.4761, 0.7245], ["Zr", 0.1516, 0.8032, 0.3176], ["Zr", 0.7054, 0.4517, 0.6207], ["O", 0.3291, 0.3557, 0.7674], ["O", 0.1077, 0.3756, 0.5525], ["O", 0.7658, 0.5959, 0.5537], ["O", 0.0371, 0.6212, 0.3634], ["O", 0.1624, 0.7554, 0.4744], ["O", 0.651, 0.2036, 0.4881], ["O", 0.7575, 0.978, 0.4373], ["O", 0.6496, 0.7013, 0.4756], ["O", 0.1892, 0.876, 0.6868], ["Zr", 0.4295, 0.4873, 0.4545], ["O", 0.576, 0.7189, 0.7394], ["O", 0.7612, 0.3092, 0.8135], ["O", 0.7259, 0.0658, 0.7124], ["Zr", 0.6341, 0.7132, 0.5562], ["O", 0.4597, 0.906, 0.651], ["O", 0.9111, 0.0806, 0.3382], ["O", 0.0307, 0.0652, 0.4476], ["O", 0.6048, 0.5004, 0.7743], ["O", 0.8989, 0.1421, 0.5314], ["O", 0.7916, 0.6143, 0.4236], ["O", 0.8514, 0.922, 0.2388], ["O", 0.3656, 0.2439, 0.2643], ["O", 0.6991, 0.9867, 0.8163], ["O", 0.4712, 0.6881, 0.8519], ["O", 0.0772, 0.397, 0.8135], ["Zr", 0.9684, 0.6694, 0.5289], ["O", 0.4448, 0.9638, 0.8753], ["Zr", 0.17, 0.9404, 0.4454], ["Zr", 0.1125, 0.1892, 0.5177], ["O", 0.5197, 0.3686, 0.4719], ["Zr", 0.4228, 0.4447, 0.3118], ["O", 0.8483, 0.8835, 0.6927], ["O", 0.287, 0.6062, 0.4408], ["O", 0.5818, 0.8635, 0.5358], ["O", 0.3979, 0.0913, 0.4384], ["O", 0.9369, 0.7232, 0.2935], ["O", 0.8579, 0.6669, 0.6583], ["O", 0.4768, 0.537, 0.3816], ["O", 0.924, 0.4934, 0.4849], ["Zr", 0.4537, 0.5592, 0.7934], ["Zr", 0.6995, 0.052, 0.5042], ["Zr", 0.2892, 0.508, 0.5901], ["O", 0.5392, 0.8257, 0.3192], ["O", 0.1536, 0.9784, 0.2887], ["Zr", 0.0844, 0.5479, 0.4265], ["Zr", 0.833, 0.8271, 0.4353], ["O", 0.099, 0.083, 0.604], ["O", 0.4201, 0.5838, 0.5245], ["Zr", 0.4763, 0.323, 0.7219], ["Zr", 0.3769, 0.7609, 0.4968], ["Zr", 0.027, 0.6273, 0.6784], ["O", 0.0225, 0.9129, 0.8828], ["Zr", 0.7958, 0.5735, 0.345], ["O", 0.5882, 0.0768, 0.3637], ["O", 0.8231, 0.8661, 0.5782], ["Zr", 0.4987, 0.8693, 0.8246], ["Zr", 0.6978, 0.9703, 0.3597], ["H", 0.4303, 0.2323, 0.2421], ["H", 0.2867, 0.1485, 0.2738], ["H", 0.842, 0.8845, 0.2034], ["H", 0.5916, 0.8468, 0.2148], ["H", 0.4484, 0.0338, 0.8989], ["H", 0.7236, 0.2089, 0.814], ["H", 0.042, 0.3103, 0.833], ["H", 0.0588, 0.9729, 0.9132]]}, "structure_after_r2scan": {"lattice_angstrom": [[11.0, 0.0, 0.0], [-5.5, 9.526, 0.0], [0.0, 0.0, 25.086]], "sites_fractional": [["Mo", 0.173, 0.6468, 0.0594], ["S", 0.8402, 0.3134, 0.9972], ["S", 0.8399, 0.3135, 0.1217], ["Mo", 0.34, 0.9794, 0.0596], ["S", 0.0064, 0.6469, 0.9971], ["S", 0.0064, 0.6464, 0.1219], ["Mo", 0.1731, 0.1469, 0.0599], ["S", 0.8396, 0.8131, 0.9974], ["S", 0.839, 0.8125, 0.1212], ["Mo", 0.3399, 0.4802, 0.0595], ["S", 0.0068, 0.1468, 0.9973], ["S", 0.0062, 0.1466, 0.122], ["Mo", 0.5063, 0.813, 0.0595], ["S", 0.173, 0.4801, 0.9972], ["S", 0.1733, 0.4803, 0.1218], ["Mo", 0.5065, 0.3133, 0.0594], ["S", 0.1734, 0.9802, 0.9981], ["S", 0.1734, 0.9797, 0.1221], ["Mo", 0.6722, 0.6458, 0.0592], ["S", 0.3395, 0.3132, 0.9974], ["S", 0.3403, 0.3139, 0.1218], ["Mo", 0.8398, 0.9802, 0.0595], ["S", 0.506, 0.6465, 0.997], ["S", 0.5064, 0.6463, 0.1217], ["Mo", 0.6736, 0.1465, 0.0595], ["S", 0.3397, 0.8129, 0.9972], ["S", 0.3395, 0.8128, 0.1217], ["Mo", 0.8398, 0.4801, 0.0594], ["S", 0.5067, 0.1463, 0.9974], ["S", 0.5067, 0.1465, 0.1218], ["Mo", 0.0065, 0.8129, 0.0597], ["S", 0.6729, 0.4796, 0.997], ["S", 0.6729, 0.4799, 0.1217], ["Mo", 0.0066, 0.3134, 0.0596], ["S", 0.6734, 0.9797, 0.9971], ["S", 0.6732, 0.9798, 0.1218], ["O", 0.3196, 0.6015, 0.7586], ["Si", 0.2506, 0.1764, 0.6179], ["O", 0.2207, 0.325, 0.4553], ["O", 0.2731, 0.9192, 0.3722], ["O", 0.0123, 0.8772, 0.3884], ["O", 0.877, 0.8434, 0.7766], ["Zr", 0.3003, 0.8813, 0.605], ["Zr", 0.9723, 0.4988, 0.7974], ["O", 0.3885, 0.9612, 0.5324], ["O", 0.9866, 0.8183, 0.4985], ["Zr", 0.9182, 0.859, 0.6066], ["O", 0.0323, 0.1761, 0.7417], ["Zr", 0.7619, 0.6818, 0.7239], ["O", 0.2357, 0.672, 0.6489], ["O", 0.4821, 0.8027, 0.225], ["O", 0.7376, 0.7859, 0.3667], ["Zr", 0.4449, 0.1717, 0.5197], ["Zr", 0.1687, 0.3827, 0.7257], ["Zr", 0.621, 0.1284, 0.6644], ["Zr", 0.4253, 0.7244, 0.6914], ["O", 0.2276, 0.9486, 0.7893], ["O", 0.0746, 0.347, 0.6442], ["Zr", 0.8506, 0.0109, 0.742], ["O", 0.3297, 0.5023, 0.6733], ["O", 0.2277, 0.6928, 0.5541], ["O", 0.0351, 0.6569, 0.8472], ["O", 0.7278, 0.1655, 0.5936], ["Si", 0.4339, 0.0068, 0.3961], ["O", 0.2339, 0.1018, 0.5071], ["O", 0.4744, 0.9029, 0.4299], ["Zr", 0.9043, 0.8946, 0.3066], ["O", 0.5911, 0.5103, 0.6683], ["O", 0.9849, 0.332, 0.407], ["Si", 0.389, 0.7308, 0.2788], ["O", 0.4905, 0.6945, 0.6183], ["O", 0.0805, 0.7979, 0.5991], ["O", 0.1967, 0.2689, 0.3432], ["O", 0.5697, 0.4792, 0.2854], ["O", 0.2822, 0.3093, 0.5778], ["O", 0.4455, 0.1199, 0.7226], ["Zr", 0.0387, 0.1931, 0.3907], ["O", 0.9285, 0.5045, 0.6008], ["O", 0.6924, 0.3902, 0.3751], ["O", 0.4198, 0.8816, 0.755], ["Zr", 0.7112, 0.4086, 0.4503], ["O", 0.3299, 0.5611, 0.28], ["Zr", 0.0346, 0.8244, 0.8172], ["O", 0.6653, 0.3287, 0.6797], ["O", 0.5908, 0.3294, 0.5674], ["O", 0.2941, 0.2391, 0.6771], ["Si", 0.3266, 0.9592, 0.7401], ["O", 0.945, 0.6531, 0.7515], ["Zr", 0.9418, 0.3216, 0.5883], ["O", 0.2583, 0.7614, 0.2794], ["O", 0.3433, 0.0995, 0.6034], ["O", 0.0458, 0.4966, 0.7212], ["Zr", 0.1179, 0.7898, 0.3194], ["Zr", 0.7135, 0.4735, 0.6164], ["O", 0.3437, 0.3719, 0.7663], ["O", 0.1155, 0.4084, 0.5422], ["O", 0.7562, 0.649, 0.5699], ["O", 0.0526, 0.6152, 0.3639], ["O", 0.1717, 0.7578, 0.4652], ["O", 0.6508, 0.2015, 0.4858], ["O", 0.7473, 0.9747, 0.4441], ["O", 0.6158, 0.6917, 0.4723], ["O", 0.2136, 0.8701, 0.6917], ["Zr", 0.4229, 0.4933, 0.4532], ["O", 0.5922, 0.7363, 0.7386], ["O", 0.7897, 0.3391, 0.8151], ["O", 0.7474, 0.0943, 0.703], ["Zr", 0.6122, 0.7188, 0.5536], ["O", 0.47, 0.9245, 0.6494], ["O", 0.8718, 0.0534, 0.3434], ["O", 0.0226, 0.0557, 0.452], ["O", 0.6188, 0.5159, 0.7706], ["O", 0.9161, 0.1729, 0.5283], ["O", 0.7768, 0.6136, 0.4308], ["O", 0.7805, 0.8729, 0.2451], ["O", 0.3216, 0.2198, 0.2627], ["O", 0.7367, 0.0082, 0.8058], ["O", 0.5054, 0.7113, 0.8506], ["O", 0.0925, 0.3991, 0.8085], ["Zr", 0.0303, 0.6731, 0.5292], ["O", 0.4924, 0.9926, 0.8743], ["Zr", 0.16, 0.949, 0.4456], ["Zr", 0.1198, 0.2067, 0.5169], ["O", 0.5136, 0.3724, 0.4734], ["Zr", 0.3753, 0.4215, 0.3074], ["O", 0.8299, 0.8751, 0.6749], ["O", 0.2939, 0.6008, 0.4366], ["O", 0.5571, 0.8685, 0.5321], ["O", 0.393, 0.0944, 0.438], ["O", 0.8851, 0.6961, 0.3069], ["O", 0.8709, 0.6686, 0.6598], ["O", 0.481, 0.5075, 0.3769], ["O", 0.9249, 0.4995, 0.4821], ["Zr", 0.4696, 0.5751, 0.7929], ["Zr", 0.7098, 0.0622, 0.5114], ["Zr", 0.2749, 0.5172, 0.5974], ["O", 0.4988, 0.7985, 0.3285], ["O", 0.0992, 0.9525, 0.2853], ["Zr", 0.0852, 0.5337, 0.4242], ["Zr", 0.826, 0.8194, 0.4434], ["O", 0.0841, 0.0658, 0.6042], ["O", 0.3983, 0.581, 0.5276], ["Zr", 0.4813, 0.3385, 0.717], ["Zr", 0.3694, 0.764, 0.4909], ["Zr", 0.0483, 0.6545, 0.6781], ["O", 0.028, 0.9219, 0.88], ["Zr", 0.7008, 0.5669, 0.3461], ["O", 0.5709, 0.0756, 0.3582], ["O", 0.8045, 0.9007, 0.555], ["Zr", 0.5399, 0.894, 0.823], ["Zr", 0.6546, 0.9469, 0.3698], ["H", 0.3953, 0.2094, 0.2465], ["H", 0.2428, 0.1248, 0.2722], ["H", 0.7887, 0.8417, 0.2099], ["H", 0.58, 0.8287, 0.2296], ["H", 0.4964, 0.0495, 0.9039], ["H", 0.7539, 0.2394, 0.8115], ["H", 0.0541, 0.3112, 0.8273], ["H", 0.0609, 0.9483, 0.9159]]}, "definitions": "The barrier for holes is the channel's valence edge less the insulator's, and that for electrons is the insulator's conduction edge less the channel's. By our own rule, the glass's valence edge passes over one filled level for every 20 anions, which in oxides usually puts it 0.2 to 0.7 eV under the highest, and with nitrogen can put it further. Its conduction edge passes over up to as many empty levels that are spread over fewer than ten atoms.", "run_times": ["r²SCAN and HSE06 on the channel in our DFT code, 2 runs (3 to 12 atoms): 8 to 30 s each on 16 vCPUs (AMD EPYC, Intel Xeon).", "melt, quench and vibrations of the glass with PET-MAD, 6 runs (99 atoms): 1,009 to 1,249 s each on 4 vCPUs (Intel Xeon).", "r²SCAN relaxation of the glass in our DFT code, 6 runs (99 atoms): 98 to 351 s each on 16 vCPUs (AMD EPYC, Intel Xeon).", "levels of the glass in our DFT code, once with HSE06 and twice with dielectric-dependent PBE0, 6 runs (99 atoms): 183 to 368 s each on 16 vCPUs (AMD EPYC).", "melt and quench of the film with PET-MAD, 16 runs (123 atoms): 1,449 to 3,021 s each on 4 vCPUs (AMD EPYC).", "relaxation of the sheet on the film with PET-MAD and D3, 16 runs (159 atoms): 525 to 698 s each on 4 vCPUs (AMD EPYC).", "r²SCAN+rVV10 relaxation of the stack in our DFT code, 16 runs (159 atoms): 65 to 202 s each on 16 vCPUs (AMD EPYC, Intel Xeon)."]}